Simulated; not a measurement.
{"material": "amorphous SiO₂/largely crystalline HfO₂ with an oxide layer of 75% V and 25% Sc", "family": "dipole layers between amorphous silica and largely crystalline hafnia", "design": {"dopant": "V", "codopant": "Sc", "share": 25}, "added_cations_1e14_per_cm2": {"Sc": 1.81, "V": 5.44}, "method": "Learned potentials made this structure. NEP89 quenched the two films, and PET-MAD relaxed them, and then, with every mass set to 25 u, melted the middle of the stack at 5000 K, held it at 3200 K for 4.5 ps, cooled it to 1400 K in 9 ps and then to 100 K, and relaxed it. r²SCAN at 500 eV (PAW, Γ point, dipole correction) then relaxed it for up to 12 steps, towards 0.12 eV/Å. Atoms tagged 0 stayed where the potentials put them, and those tagged 2 moved as one body. The undoped stacks' and crystalline oxides' values were calculated beforehand in the DFT code, with the same PAW files. A threshold shift is the vacuum step of a blank, which is the same stack with a layer of HfO₂, less this stack's.", "check_against_measurements": "This method missed its check: for six elements, differences between mean shifts were 0.32 V off, where 0.25 was allowed and predicting no change gives 0.44. That supports a large change's direction, and not its size. The other quantities are unchecked. Measured with Sc alone, in other stacks: −0.05 V for a whole film of its oxide, with fixed charge taken out (Adachi et al., ECS Transactions 11(4), 157, 2007). No measured shift was compared for V.", "limits": "There is no silicon channel, gate metal or fixed charge, and the layer was put at the interface by hand. The potentials have no explicit long-range electrostatics. PET-MAD's energies favour large dipoles more than r²SCAN's do, so it probably exaggerates differences between layers. The slab's free faces can set its gap. The melt's height is fixed by an assumed volume for each oxide, which the added thickness mostly repeats.", "note": "This is one small glass. Its step scatters from glass to glass by 0.6 to 1.2 V, depending on the layer, so only the mean of many is a prediction. A state's shares are as the DFT code divides it among the atoms, and another division would give other shares.", "zero_of_the_shifts": "The blank only adds HfO₂ to HfO₂, which should shift nothing, yet its vacuum step lies 0.26 ± 0.05 V from that of the stack with no layer, for an unknown cause. So the zero of these shifts is unsure by about that much, and those from the blank were mostly more negative than the measured ones. This layer's mean shift is negative from the blank and positive from the stack with no layer, so the calculation doesn't show which way it moves a threshold.", "threshold_shift_of_all_cells_V": {"mean": -0.127, "standard_error": 0.072, "cells": 121, "mean_from_the_stack_with_no_layer": 0.141}, "r2SCAN": {"vacuum_step_hafnia_less_silica_eV": -0.645, "slab_gap_eV": 2.318, "highest_filled_state_shares": {"O": 0.93, "Si": 0.0, "Hf": 0.07, "V": 0.0, "Sc": 0.0}, "lowest_empty_state_shares": {"O": 0.27, "Si": 0.0, "Hf": 0.03, "V": 0.69, "Sc": 0.01}, "threshold_shift_V": -1.209, "largest_force_left_eV_per_angstrom": 0.083, "dopants": {"Sc": {"effective_coordination_number": 5.23, "oxygen_bond_angstrom": 2.095, "share_of_its_oxygens_on_Si": 0.0, "share_of_its_oxygens_on_Hf": 0.55}, "V": {"effective_coordination_number": 3.87, "oxygen_bond_angstrom": 1.717, "share_of_its_oxygens_on_Si": 0.09, "share_of_its_oxygens_on_Hf": 0.65}}, "Si_O_Si_bridges": 47, "oxygens_on_one_Si": 2, "O_O_bonds": 0}, "structure_from_the_learned_potentials": {"cell_angstrom": [10.5, 10.5, 30.0], "elements": "O O O O O O O O O O Si O O Si O Si O Si Si Si O O Si O Si Si O O O O O O O O O Si Si Si Si O O O O Si Si Si Si O O O O O O Si O Si Si Si O Si Si O O O Si O O O O O O O Hf O O Hf O O O Hf Hf O Hf O Hf Hf Hf Hf O Hf O O Hf O O O Hf Hf Hf O O O O O O O O O O O O Hf Hf O Hf Hf O O O Hf O O Hf O O O O O Hf O O O O O O Hf O O Hf O O O O Hf O O V Sc O V O O O V V Sc O V O O O O O O O O O V O O", "tags": "00000010100110011001011100111000000101111111001101010010101110101011111111121122221111221121212211222221111222121122121111112121212212212211222211111111111111111111111111", "positions_angstrom": [[5.554, 1.892, 6.379], [6.562, 4.452, 5.871], [10.26, 9.547, 7.817], [0.335, 1.472, 8.936], [4.855, 10.169, 7.744], [3.696, 0.195, 5.403], [9.785, 4.697, 11.694], [0.95, 10.071, 5.49], [1.589, 9.261, 12.778], [6.982, 8.707, 7.845], [5.445, 3.518, 6.674], [2.347, 3.839, 15.762], [4.771, 0.999, 11.511], [2.313, 3.588, 6.307], [0.058, 5.784, 8.082], [3.521, 7.05, 9.684], [2.689, 4.924, 12.831], [0.138, 5.9, 6.468], [1.889, 1.726, 8.539], [4.908, 7.851, 13.323], [4.656, 7.613, 8.649], [2.267, 6.742, 8.719], [2.078, 7.794, 12.346], [7.997, 3.77, 9.817], [2.177, 0.62, 5.863], [10.296, 10.442, 9.145], [7.29, 4.494, 12.272], [3.002, 1.413, 9.627], [7.348, 9.825, 16.157], [8.821, 9.131, 5.786], [3.919, 3.954, 6.216], [5.776, 3.847, 8.264], [0.394, 7.495, 6.118], [2.238, 0.575, 7.472], [6.264, 9.827, 5.603], [5.763, 10.239, 11.528], [7.304, 8.705, 6.231], [3.357, 1.672, 11.163], [0.97, 6.008, 9.354], [0.745, 6.849, 12.616], [8.869, 0.167, 9.917], [6.558, 5.852, 10.224], [2.824, 7.937, 10.888], [2.926, 4.675, 11.237], [7.601, 5.665, 6.314], [6.919, 4.729, 9.068], [8.683, 0.671, 11.469], [5.126, 9.244, 12.598], [7.612, 5.646, 7.936], [3.956, 5.712, 10.506], [9.173, 5.46, 5.867], [9.976, 0.19, 12.324], [2.057, 3.175, 7.855], [10.387, 9.056, 6.274], [0.838, 9.874, 10.283], [5.102, 0.3, 6.26], [7.009, 6.028, 11.786], [5.566, 8.991, 8.61], [1.57, 4.812, 10.32], [0.99, 10.414, 11.826], [8.466, 3.778, 11.387], [7.103, 7.134, 5.777], [5.866, 6.746, 12.654], [1.957, 2.213, 5.441], [9.959, 6.327, 11.714], [1.336, 4.87, 5.957], [5.818, 9.486, 10.107], [8.43, 6.865, 11.969], [2.04, 1.154, 11.976], [10.449, 6.87, 10.268], [3.613, 3.242, 11.239], [7.264, 0.112, 11.987], [4.96, 8.114, 19.224], [1.314, 1.766, 20.95], [8.319, 1.194, 20.775], [1.305, 7.246, 23.064], [4.634, 4.521, 20.704], [6.552, 6.78, 18.695], [8.304, 5.88, 24.54], [10.055, 4.581, 24.169], [4.807, 1.996, 23.067], [4.807, 5.877, 24.536], [8.337, 7.888, 19.173], [10.163, 5.814, 16.015], [9.865, 5.217, 20.642], [5.998, 5.3, 16.984], [6.553, 9.829, 24.166], [6.557, 4.584, 24.167], [8.318, 6.905, 20.921], [6.427, 0.504, 20.393], [6.553, 8.357, 22.774], [4.816, 1.84, 20.797], [1.304, 1.995, 23.069], [6.253, 1.23, 18.452], [1.303, 8.686, 24.59], [8.302, 0.628, 24.544], [0.571, 7.734, 16.016], [10.256, 0.531, 20.46], [10.052, 9.831, 24.167], [3.056, 3.106, 22.783], [10.055, 3.107, 22.781], [8.302, 8.686, 24.586], [4.808, 3.437, 24.594], [5.184, 7.069, 20.943], [6.946, 9.225, 19.592], [3.116, 7.34, 19.508], [4.575, 9.831, 20.289], [4.801, 0.627, 24.539], [10.055, 8.356, 22.777], [3.054, 8.358, 22.777], [2.155, 6.331, 15.542], [8.304, 7.245, 23.062], [2.808, 5.528, 20.486], [1.076, 6.923, 20.937], [4.804, 7.245, 23.063], [3.056, 4.581, 24.169], [1.154, 4.434, 20.464], [1.305, 5.876, 24.538], [6.329, 4.338, 18.803], [4.625, 3.251, 19.07], [0.011, 3.857, 17.637], [7.067, 6.862, 15.832], [1.324, 8.298, 19.492], [4.589, 5.499, 15.126], [8.305, 3.438, 24.594], [8.192, 4.264, 20.86], [10.052, 5.828, 22.582], [5.044, 9.436, 17.568], [8.305, 1.994, 23.069], [9.346, 8.132, 14.738], [1.304, 3.434, 24.597], [3.047, 0.579, 22.583], [4.108, 3.029, 14.242], [3.055, 5.83, 22.583], [10.05, 0.578, 22.584], [2.982, 0.641, 20.272], [4.804, 8.685, 24.59], [6.552, 0.579, 22.583], [6.544, 5.453, 20.5], [9.006, 7.963, 17.229], [1.302, 0.626, 24.541], [6.556, 5.829, 22.58], [6.557, 3.108, 22.78], [3.053, 9.832, 24.168], [9.859, 9.111, 19.621], [3.339, 1.785, 18.527], [3.365, 4.456, 14.448], [3.591, 2.208, 16.288], [3.094, 4.642, 18.635], [8.061, 8.213, 15.829], [2.582, 8.65, 15.947], [1.478, 9.796, 20.824], [0.255, 9.657, 16.629], [3.656, 7.382, 15.781], [9.328, 4.95, 17.216], [1.706, 5.062, 17.23], [1.842, 1.237, 16.192], [6.02, 0.157, 17.035], [4.881, 3.601, 16.999], [3.324, 7.407, 13.319], [0.136, 1.125, 18.525], [9.212, 5.879, 18.75], [4.411, 6.909, 17.262], [5.045, 8.11, 14.904], [2.276, 9.924, 18.479], [1.029, 7.075, 17.842], [8.703, 2.256, 11.75], [1.17, 0.324, 17.415], [5.137, 0.946, 15.886], [7.824, 4.406, 16.618]]}, "structure_after_r2SCAN": {"cell_angstrom": [10.5, 10.5, 30.0], "elements": "O O O O O O O O O O Si O O Si O Si O Si Si Si O O Si O Si Si O O O O O O O O O Si Si Si Si O O O O Si Si Si Si O O O O O O Si O Si Si Si O Si Si O O O Si O O O O O O O Hf O O Hf O O O Hf Hf O Hf O Hf Hf Hf Hf O Hf O O Hf O O O Hf Hf Hf O O O O O O O O O O O O Hf Hf O Hf Hf O O O Hf O O Hf O O O O O Hf O O O O O O Hf O O Hf O O O O Hf O O V Sc O V O O O V V Sc O V O O O O O O O O O V O O", "tags": "00000010100110011001011100111000000101111111001101010010101110101011111111121122221111221121212211222221111222121122121111112121212212212211222211111111111111111111111111", "positions_angstrom": [[5.554, 1.892, 6.379], [6.562, 4.452, 5.871], [10.26, 9.547, 7.817], [0.335, 1.472, 8.936], [4.855, 10.169, 7.744], [3.696, 0.195, 5.403], [9.805, 4.677, 11.678], [0.95, 10.071, 5.49], [1.618, 9.253, 12.759], [6.982, 8.707, 7.845], [5.445, 3.518, 6.674], [2.293, 3.597, 15.711], [4.703, 0.896, 11.556], [2.313, 3.588, 6.307], [0.058, 5.784, 8.082], [3.525, 7.034, 9.681], [2.661, 4.816, 12.815], [0.138, 5.9, 6.468], [1.889, 1.726, 8.539], [4.898, 7.751, 13.357], [4.656, 7.613, 8.649], [2.275, 6.718, 8.714], [2.081, 7.778, 12.33], [8.012, 3.77, 9.796], [2.177, 0.62, 5.863], [10.296, 10.442, 9.145], [7.315, 4.449, 12.257], [2.991, 1.38, 9.626], [7.247, 9.497, 16.22], [8.821, 9.131, 5.786], [3.919, 3.954, 6.216], [5.776, 3.847, 8.264], [0.394, 7.495, 6.118], [2.238, 0.575, 7.472], [6.264, 9.827, 5.603], [5.748, 10.178, 11.563], [7.304, 8.705, 6.231], [3.339, 1.638, 11.164], [0.981, 5.982, 9.35], [0.743, 6.841, 12.616], [8.867, 0.148, 9.913], [6.548, 5.83, 10.232], [2.828, 7.933, 10.874], [2.934, 4.626, 11.221], [7.601, 5.665, 6.314], [6.919, 4.729, 9.068], [8.676, 0.642, 11.466], [5.19, 9.147, 12.652], [7.612, 5.646, 7.936], [3.948, 5.697, 10.515], [9.173, 5.46, 5.867], [9.956, 0.137, 12.331], [2.057, 3.175, 7.855], [10.387, 9.056, 6.274], [0.832, 9.864, 10.281], [5.102, 0.3, 6.26], [7.014, 5.983, 11.794], [5.566, 8.991, 8.61], [1.58, 4.771, 10.295], [0.976, 10.397, 11.826], [8.492, 3.753, 11.363], [7.103, 7.134, 5.777], [5.861, 6.649, 12.684], [1.957, 2.213, 5.441], [9.964, 6.307, 11.711], [1.336, 4.87, 5.957], [5.806, 9.46, 10.121], [8.429, 6.832, 11.958], [1.994, 1.17, 11.966], [10.472, 6.849, 10.272], [3.652, 3.203, 11.187], [7.243, 0.118, 11.979], [4.819, 7.79, 19.295], [1.172, 1.409, 21.0], [8.178, 0.847, 20.833], [1.157, 6.898, 23.118], [4.473, 4.19, 20.744], [6.417, 6.441, 18.733], [8.156, 5.532, 24.594], [9.907, 4.233, 24.223], [4.659, 1.649, 23.121], [4.659, 5.529, 24.59], [8.194, 7.554, 19.234], [10.119, 5.505, 16.083], [9.736, 4.879, 20.701], [5.912, 4.99, 17.051], [6.405, 9.481, 24.22], [6.41, 4.236, 24.221], [8.177, 6.562, 20.967], [6.287, 0.175, 20.438], [6.405, 8.009, 22.828], [4.67, 1.51, 20.828], [1.156, 1.647, 23.122], [6.135, 0.868, 18.481], [1.156, 8.338, 24.643], [8.155, 0.28, 24.598], [0.502, 7.455, 16.027], [10.114, 0.178, 20.515], [9.905, 9.483, 24.221], [2.908, 2.758, 22.837], [9.907, 2.759, 22.835], [8.154, 8.338, 24.64], [4.66, 3.089, 24.648], [5.065, 6.74, 20.996], [6.809, 8.884, 19.667], [2.983, 7.012, 19.589], [4.437, 9.498, 20.346], [4.653, 0.28, 24.593], [9.907, 8.008, 22.831], [2.907, 8.01, 22.831], [2.095, 6.101, 15.485], [8.156, 6.897, 23.116], [2.645, 5.186, 20.543], [0.912, 6.574, 20.961], [4.656, 6.897, 23.116], [2.908, 4.233, 24.223], [1.018, 4.073, 20.584], [1.158, 5.528, 24.592], [6.176, 3.996, 18.853], [4.442, 2.944, 19.092], [-0.043, 3.543, 17.673], [6.977, 6.548, 15.914], [1.19, 7.965, 19.531], [4.543, 5.231, 15.108], [8.158, 3.09, 24.648], [8.051, 3.94, 20.893], [9.904, 5.48, 22.636], [4.925, 9.092, 17.619], [8.157, 1.646, 23.123], [9.267, 7.816, 14.792], [1.156, 3.087, 24.651], [2.899, 0.231, 22.637], [4.044, 2.79, 14.165], [2.907, 5.482, 22.637], [9.902, 0.231, 22.638], [2.844, 0.311, 20.313], [4.656, 8.337, 24.644], [6.404, 0.231, 22.637], [6.393, 5.106, 20.558], [8.914, 7.66, 17.298], [1.154, 0.278, 24.595], [6.408, 5.481, 22.633], [6.41, 2.76, 22.834], [2.905, 9.484, 24.221], [9.718, 8.766, 19.686], [3.197, 1.453, 18.548], [3.324, 4.228, 14.41], [3.485, 1.932, 16.248], [2.906, 4.322, 18.678], [7.979, 7.895, 15.897], [2.524, 8.402, 15.996], [1.354, 9.448, 20.863], [0.191, 9.352, 16.678], [3.584, 7.132, 15.795], [9.262, 4.628, 17.27], [1.621, 4.789, 17.192], [1.729, 0.979, 16.238], [5.892, -0.183, 17.068], [4.729, 3.318, 17.025], [3.31, 7.335, 13.296], [0.048, 0.776, 18.59], [9.148, 5.567, 18.787], [4.261, 6.57, 17.276], [5.001, 7.894, 14.953], [2.188, 9.584, 18.525], [0.987, 6.781, 17.836], [8.738, 2.23, 11.711], [1.107, 0.027, 17.471], [5.01, 0.623, 15.923], [7.737, 4.106, 16.698]]}, "run_times": ["melt and quench of 2 cells with the learned potential PET-MAD, 64 runs (170 atoms): 3,135 to 6,532 s each on 4 vCPUs (AMD EPYC).", "r²SCAN relaxation, 127 runs (170 atoms): 95 to 1,466 s each on 16 vCPUs (AMD EPYC, Intel Xeon).", "HSE06 single point, 4 runs (170 atoms): 606 to 835 s each on 16 vCPUs (AMD EPYC)."]}